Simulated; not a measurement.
{"formula": "Sm2Ru3Sn5", "space_group": "I-43m", "property": "orbital make-up of the electronic states", "method": {"name": "r²SCAN, with Löwdin's projections of the states", "program": "our DFT code", "known_error": "In our tests on 61 crystals, our DFT code and VASP agreed within 0.05 eV on a centre and 1 point on a share nine times in ten, but another choice of orbitals often changes a share by 10 to 60% of itself, and typically moves a centre by 0.1 eV, or by 0.3 for an early metal's d and 0.7 for a metal's p."}, "notes": ["Our DFT code projects the states on free atoms' orbitals, made orthogonal by Löwdin's method, and our own script averages over energy, so counts and shares are approximate.", "A shell's centre is the mean energy of the middle 80% of its filled states, over all its element's atoms, and its marks are the means around their 10% and 90% points. Its count includes its share of the bonds, so a formally empty shell has one too.", "Energies are from the Fermi level, and states are counted down to −12 eV, or −17 for Sm 5d, Sn 5s and Sn 5p. A shell may have gaps between its marks, so its centre is a mean and needn't be a level. Weight in a distant band can pull a mark far out, and the centre too.", "Densities of states are of both spins, and are converged to about 5%, except beside narrow peaks and in dips. Those at the Fermi level are averaged over about 0.1 eV, so beside a steep edge they take in its tail.", "The rest of the states lies in shells that aren't named, such as most elements' outer s, or in no orbital, as between the atoms. Most metals' empty p shells aren't projected on, so their neighbours' counts and shares take in part of that weight.", "The d shell of Sm is wide enough to take in part of the neighbours' states, so its weight in the filled states and at the Fermi level can be too high.", "These states are calculated without spin–orbit coupling, which would split Sn 5p.", "The remaining notes are on the crystal's structure and ground state.", "Sm is calculated as trivalent, with its 4f electrons held in the core, so their moment and levels are left out. Its PAW file is pslibrary's, regenerated with an added f projector that was set by agreement with VASP.", "The ground state's values with spin–orbit coupling are our DFT code's without it, plus the changes that VASP finds in r²SCAN, since our DFT code can't add it with our PAW files that hold 4f electrons in the core."], "caution": "The crystal's structure or ground state is in some doubt; see the notes after the results.", "values": {"filled_shells": {"Sm 5d": {"electrons_per_atom": 2.3, "centre_eV": -2.4, "lower_mark_eV": -7.0, "upper_mark_eV": -0.4}, "Ru 4d": {"electrons_per_atom": 7.5, "centre_eV": -1.81, "lower_mark_eV": -4.0, "upper_mark_eV": -0.5}, "Sn 5s": {"electrons_per_atom": 1.3, "centre_eV": -7.41, "lower_mark_eV": -9.4, "upper_mark_eV": -3.5}, "Sn 5p": {"electrons_per_atom": 2.5, "centre_eV": -2.71, "lower_mark_eV": -6.0, "upper_mark_eV": -0.5}}, "states_at_the_fermi_level_per_eV_per_atom": 0.79, "mean_states_per_eV_per_atom_in_ranges_from_the_fermi_level": {"−1.5 to 0 eV": 1.07, "−0.3 to 0 eV": 0.8, "0 to 0.3 eV": 0.51, "0 to 1.5 eV": 0.25}, "shares_at_the_fermi_level_percent": {"Ru 4d": 40, "Sn 5p": 37, "Sm 5d": 13, "Sn 5s": 4, "the rest": 5}, "states_at_the_fermi_level_per_eV_per_atom_of_its_element": {"Sm 5d": 0.51, "Ru 4d": 1.05, "Sn 5s": 0.071, "Sn 5p": 0.59}}, "structure": {"cell": {"a": 9.502}, "sites": [["Sm", "8c", 0.1999, 0.1999, 0.1999], ["Ru", "12e", 0.3497, 0, 0], ["Sn", "8c", 0.3841, 0.3841, 0.3841], ["Sn", "12d", 0.25, 0.5, 0]], "relaxed_in": "r²SCAN", "starting_structure": "a calculated one from the Open Quantum Materials Database"}, "ground_state": {"method": "r²SCAN", "program": "our DFT code", "energy_above_hull_meV_per_atom": 7, "magnetic_order_without_4f_moments": "ferromagnetic", "kind_of_order_is_decided_in_this_method": false}, "notes_on_the_results": {"notes": ["Within 1.5 eV of the Fermi level the density of states, per eV and atom and averaged over about 0.1 eV, is highest (1.43) at −0.70 eV. It stays above half of that from −2.78 to −0.28 eV, which reaches beyond those 1.5 eV. Unaveraged, it is under 0.002, as in a gap or a very light band, from about +0.78 to +1.13 eV.", "The remaining notes are on the crystal's structure and ground state.", "Learned potentials relaxed some other structures of this formula and put them higher, and DFT didn't calculate them, so one may still be lower.", "The magnetic order is undecided, since the lowest states are too close to rank with confidence. DFT often gives a metal weak moments, outside its 4f shells, that the real one lacks, so this one's may not be real. In the real crystal, ordered 4f spins can induce such weak moments, and set their order."]}, "run_times": {"this_property": ["Our DFT code, r²SCAN single point with density of states (20 atoms, 6×6×6 k-mesh, 10×10×10 k-mesh for the density of states, spin-polarised): 2.8 min on 16 vCPUs (AMD EPYC)."]}}